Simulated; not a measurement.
{"formula": "B2CS", "space_group": "I-42d", "property": "point defect", "of": {"defect": "interstitial H"}, "method": {"name": "r²SCAN supercell at one k-point, searched from several starting structures in PBEsol, corrected for its size, and set against HSE06's band edges", "program": "VASP 6.6.1, with our DFT code for the band edges and the permittivity, and pydefect 0.10.1 for the correction"}, "notes": ["Charges from +1 to −1 were calculated, in a supercell of 96 atoms whose images lie 9.7 Å apart. There, at one mean-value k-point, away from Γ, VASP relaxed twelve defect structures with PBEsol, and then, with r²SCAN, the best at each charge that the defect held. A relaxation stops, often at its first step in the second functional, once it is predicted to gain under 4 meV more in the first or 8 meV in the second, and that gain is counted. One that runs out of steps may have up to 50 meV left. The size correction (after Kumagai and Oba) uses a static permittivity of 8.2 to 9.3 by axis.", "H₂ is taken as no richer than at 1000 K and 1 bar, and all else is at 0 K. Steam and hydrogen's other gaseous compounds are counted only as solids at 0 K, so in a crystal that hydrogen reduces easily the true formation energy is higher.", "Only its likeliest places were calculated, so a lower one may have been missed. Only the nearest neighbours are listed, so longer bonds may be left out.", "The remaining notes are on the crystal's structure and ground state.", "The gap in r²SCAN is typically 20 to 30% too narrow, by our tests."], "caution": "Some of these results are doubtful; see the notes after them.", "structure": {"cell": {"a": 4.149, "c": 8.201}, "sites": [["B", "8d", 0.1853, 0.25, 0.125], ["C", "4a", 0, 0, 0], ["S", "4b", 0, 0, 0.5]], "relaxed_in": "r²SCAN", "starting_structure": "a calculated one from the Alexandria database"}, "values": {"host_band_gap_eV": 2.22, "stable_charges": null, "transition_levels": [{"charges": "+1/0", "above_valence_band_eV": null, "below_conduction_band_eV": null}, {"charges": "0/-1", "above_valence_band_eV": null, "below_conduction_band_eV": null}], "formation_energy_with_fermi_level_at_valence_band_top_eV": {"+1": 1.68, "0": null, "-1": 4.75}, "formation_energy_with_fermi_level_in_mid_gap_eV": null, "growth_for_these_energies": {"favours_the_defect": "most", "chemical_potentials_from_elements_at_0_K_eV": {"H": -0.71}, "in_equilibrium_with": ["H₂ gas at 1000 K and 1 bar"]}, "unpaired_electrons": {"+1": 0, "0": 1, "-1": 0}}, "ground_state": {"method": "r²SCAN", "program": "our DFT code", "energy_above_hull_meV_per_atom": 75, "magnetic_order": "none"}, "notes_on_the_results": {"notes": ["Aligned by the mean electrostatic potential, HSE06's valence-band top lies 0.47 eV below r²SCAN's, and its conduction-band bottom 0.12 eV above r²SCAN's, whose gap is 1.63 eV with the supercell's settings. Unless it is said below, a deep level stays put while those edges move, so its depth changes by that edge's shift.", "At a charge of +1, it has 1 C at 1.14 Å and 1 B at 1.36 Å. At a charge of −1, it has 2 B at 1.29 Å. At a charge of 0 the defect has the localised electron. 31% of its orbital is on one B, with 22% on one C nearby. The B's bond to C, of 1.55 Å, lengthens by 0.02 Å, and its 2 bonds to S, of 1.87 Å, shorten by between 0.00 and 0.04 Å. Farther out, one H at 1.36 Å moves most, by 0.24 Å.", "The following capture's numbers are only for information, and aren't settled, since the energy of one of its two charges isn't. At a charge of 0 the defect can capture a hole from the valence-band top, which frees 1.53 eV. The atoms then move, by 0.7 amu^½ Å in mass-weighted distance, and give 0.23 eV to phonons, so the emission peaks at 1.30 eV. Of that relaxation, 0.05 eV is the correction for the cell's size, mostly for the ions' polarisation beyond it. The motion and its forces are only those within the cell. By the forces that set off that motion, the phonons' mean energy is 118 meV, and so the Huang–Rhys factor is 1.9. That makes the band 0.39 eV wide at half its height in the cold, and 0.39 eV at 300 K. The two states' parabolas cross 1.8 eV up, which is the classical barrier to capture without light. Any error in HSE06's gap passes into these energies.", "At a charge of 0 the electron is loosely trapped. In our tests such ones came out up to 1.1 eV deeper than in HSE06, so that charge's energy and levels aren't settled. That charge may be the lowest in mid-gap, so the energy there isn't settled.", "These numbers aren't settled, and are only for information. The charges that came out stable are +1, 0 and −1. With the Fermi level at the valence-band top, the formation energy came out at 3.21 eV at a charge of 0. A localised carrier's energy is from an orbital of the distorted cell without it, and moves with its band edge from r²SCAN to HSE06. Counted from the valence-band top, the runs put the level (+1/0) at 1.53 eV and the level (0/−1) at 1.54 eV. In mid-gap the formation energy came out at 2.79 eV."], "on_the_method": {"known_error": "This sort of defect wasn't checked systematically, but donors' levels deeper than 0.1 eV were 0.4 eV from measured ones on average, and anion vacancies' 0.6 eV; formation energies were 0.5 eV off for Schottky and Frenkel pairs, nearly all in halides, and a like calculation of neutral oxygen vacancies was 0.8 eV off."}}, "run_times": {"this_property": ["Our DFT code, r²SCAN single point (8 atoms, 128 k-points): 4 s on 4 vCPUs (Intel Xeon).", "Our DFT code, HSE06 single point with band energies (8 atoms, 147 k-points, bands at 1 k-point): 2.6 min on 16 vCPUs (Intel Xeon).", "Our DFT code, r²SCAN single point with band energies (8 atoms, 245 k-points, bands at 4 k-points): 5 s on 4 vCPUs (Intel Xeon).", "Our DFT code, r²SCAN DFPT Γ-point phonons, permittivity and Born charges with their ground state (8 atoms, 200 k-points, 11×11×11 k-mesh for the density and further k-points of its own for the field's response): 18 s on 16 vCPUs (AMD EPYC).", "pydefect, finite-size charge corrections, 19 runs: 2 to 3 s each on 4 vCPUs (AMD EPYC), summing to 42 s.", "Its runs, timed or not, include those on the perfect crystal, and any on an element, but not those behind its hull of competing phases."]}}